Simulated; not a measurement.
{"formula": "Y4Zn3Sn", "space_group": "R-3m", "property": "optical response and colour of a metal", "method": {"name": "r²SCAN", "program": "dft", "known_error": "In our tests on 21 metals, its reflectance near 633 nm missed the measured one by 4 percentage points in the median, but by 19 to 28 in copper, TiN and AuAl₂, and in an earlier test by 38 in VN."}, "notes": ["The spectrum is that of independent particles, without local fields or spin–orbit coupling. The free electrons' damping isn't calculated, but taken as 0.1 eV. The transitions between bands are smeared by 0.1 eV, and their lifetimes, which would smooth peaks and dips, are left out.", "A reflectance is a flat surface's at normal incidence, and the colour is that of its mirror reflection in daylight. They and ε are means over polarisations. The film is free-standing and has that mean ε, and the sunlight is AM1.5G. The sphere is far smaller than the wavelength, and a value for a range is a mean over photon energy. The dip is the lowest clear local minimum from 390 to 750 nm, and its place is only rough.", "The lowest plasmon is taken as the first energy at which ε₁ rises through zero with an ε₂ under 2, or under 5 if that zero is sharp. The strongest peak of energy loss can lie far higher. Over 8 eV ε₁ often grazes zero, so the plasmon can be many eV wide, and another zero could have counted. Its energy hasn't been tested against measurement."], "structure": {"cell": {"a": 5.095, "c": 25.252}, "sites": [["Y", "6c", 0, 0, 0.121], ["Y", "6c", 0, 0, 0.3716], ["Zn", "3a", 0, 0, 0], ["Zn", "6c", 0, 0, 0.2549], ["Sn", "3b", 0, 0, 0.5]], "relaxed_in": "r²SCAN", "starting_structure": "a calculated one from the Alexandria database"}, "values": {"unscreened_plasma_energy_of_free_electrons_eV": 2.95, "least_unscreened_plasma_energy_over_polarisations_eV": 2.47, "polarisation_of_plasmon_and_onset": "across c", "lowest_plasmon_eV": 12.97, "interband_onset_eV": null, "reflectance_percent": {"450 nm": 52, "550 nm": 53, "633 nm": 56, "650 nm": 55}, "permittivity_at_633_nm": {"ε1": 1.3, "ε2": 25}, "dip_in_reflectance": {"wavelength_nm": 460, "reflectance_percent": 51}, "interband_ε2": {"0.5 eV": 29, "0.75 eV": 23, "1 eV": 17, "1.25 eV": 27, "1.5 eV": 26, "2 eV": 24, "3 eV": 15, "5 eV": 6.2}, "colour_CIELAB": {"L*": 78, "a*": 2, "b*": 2, "C*": 3}, "sunlight_absorbed_by_an_opaque_piece_percent": 46, "daylight_through_a_10_nm_film_percent": 23, "width_of_hyperbolic_range_eV": 0.0, "absorption_of_a_small_sphere_in_water_um2_per_um3": {"400 to 700 nm": 14, "700 to 1350 nm": 4.5}, "mean_interband_ε2_from_800_to_2500_nm": 24}, "ground_state": {"method": "r²SCAN", "program": "dft", "energy_above_hull_meV_per_atom": 71, "magnetic_order": "none"}, "notes_on_the_results": {"notes": ["The free electrons' plasma energy is 2.95 eV (3.2 across c and 2.5 along c). The plasmon is given for light polarised across c, where the crystal conducts best. That polarisation's ε₁ first rises through zero at 0.80 eV, but with an ε₂ of 20 that is too damped to count as a plasmon. The lowest zero that is sharp, or has little loss, is the plasmon at 12.97 eV.", "Up to 8 eV, the mean ε₂ of the transitions between bands has local peaks of 27 at 1.4 eV and 6.9 at 6.1 eV. For light polarised across c, the ε₂ of the transitions between bands is already over 1 at 0.3 eV, the lowest energy that is looked at, so no onset is given. A clear window, in which it stays under 1 just above the plasmon, is looked for only where the plasmon lies under 5 eV.", "The absorption of a small sphere of it in water has no strong, clear peak between 0.5 and 5 eV, but rises to 78 μm² per μm³ by 5 eV. The sphere's plasmon needs ε₁ near −3.5 and a small ε₂.", "From 0.51 eV to 0.80 eV, ε₁ is negative for one polarisation and positive for another, and that is the widest of several such stretches. But to count as hyperbolic it has to be larger in size than ε₂ in both, and no such range is 0.05 eV wide. Within that stretch it comes nearest at 0.60 eV, where ε is −6.9 + 33i across c and 4.2 + 38i along c."]}, "run_times": {"this_property": ["r²SCAN single point with independent-particle optics (8 atoms, 392 k-points, 123 bands, k·p interpolation between the k-points): 68 s on 4 vCPUs (AMD EPYC)."]}}